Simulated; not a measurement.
{"formula": "Li2O", "space_group": "Fm-3m", "property": "effective masses", "method": {"name": "r²SCAN without spin–orbit coupling or phonons, as the bare bands' conductivity masses, averaged over each edge's carriers at 300 K", "program": "The DFT code and BoltzTraP2 26.3.1", "known_error": "In our tests against HSE06 with spin–orbit coupling, r²SCAN's mean masses were 8% off for the electrons of 12 semiconductors and 13% off for the holes of nine, which were mostly too light."}, "notes": ["The distance to the next band is the least at one k-point, among the states within 0.1 eV of the edge.", "The remaining notes are on the crystal's structure and ground state.", "The gap in r²SCAN is typically 20 to 30% too narrow, by our tests."], "structure": {"cell": {"a": 4.573}, "sites": [["Li", "8c", 0.25, 0.25, 0.25], ["O", "4a", 0, 0, 0]], "relaxed_in": "r²SCAN", "starting_structure": "a measured one from the Crystallography Open Database"}, "values": {"electron_mass_mₑ": 0.52, "electron_density_of_states_mass_mₑ": 1.1, "effective_density_of_conduction_states_at_300_K_per_cm3": 3e+19, "conduction_bottom_at": "X", "distance_to_the_next_conduction_band_eV": "over 5", "hole_mass_mₑ": 2.2, "hole_density_of_states_mass_mₑ": 7.1, "effective_density_of_valence_states_at_300_K_per_cm3": 4.8e+20, "valence_top_at": "Γ", "distance_to_the_next_valence_band_eV": 0.0}, "ground_state": {"method": "r²SCAN", "program": "dft", "energy_above_hull_meV_per_atom": 0, "magnetic_order": "none"}, "notes_on_the_results": {"notes": ["Electrons, whose edge lies at X: 0.52 mₑ in all directions. Their density-of-states mass, with all bands and valleys, is 1.12 mₑ. At the edge's own wavevector, the next band lies 9.23 eV higher. Among the states within 0.1 eV of the edge, that vertical distance falls to about 8.95 eV.", "Three bands meet at the valence top."]}, "run_times": {"this_property": ["r²SCAN single point with band energies, 6 runs (3 atoms, 7×7×7 k-mesh): from 1 s (bands at 84 k-points) to 2 s (bands at 320 k-points) on 4 vCPUs, summing to 8 s.", "BoltzTraP2, band interpolation and Boltzmann transport (3 atoms, 4 bands, 468 irreducible k-points): 75 s on 4 vCPUs (Intel Xeon).", "Together these used 5.5 vCPU-minutes."]}}